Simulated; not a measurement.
{"formula": "MoF6", "space_group": "Im-3m", "property": "refractive index and optical absorption", "method": {"name": "r²SCAN+rVV10 by independent particles, moved to HSE06's gap, without excitons, local fields, phonons or spin–orbit coupling", "program": "dft", "known_error": "In our tests on three crystals of molecules or rare-gas atoms the refractive index was 6 to 9% too high, partly because their relaxed cells are denser than the measured ones."}, "notes": ["The onsets rest on HSE06's gap, which is too narrow in such crystals, and leave out excitons, which lower a real edge and so take back much of that error, or reverse it. In our two tests, that gap lay 0.3 and 0.4 eV above the measured edge of absorption.", "Coordinates of k are in the reciprocal axes of the conventional cell.", "The remaining notes are on the crystal's structure and ground state.", "A real form can lie above another if it is made at high pressure or temperature. DFT can also misrank two forms, as r²SCAN puts rutile above anatase, and hcp Co above bcc.", "In a crystal of molecules, the gap in r²SCAN+rVV10 was typically 35 to 45% narrower than by G₀W₀ in our tests."], "values": {"refractive_index_at_long_wavelengths": 1.56, "electronic_permittivity": 2.44, "refractive_index_at_589_nm": 1.59, "abbe_number": 31, "onset_of_direct_absorption_at_1_per_μm_eV": 6.18, "onset_above_band_gap_eV": 0.09, "onset_of_direct_absorption_at_10_per_μm_eV": 6.54, "direct_absorption_at_589_nm_per_μm": 0, "efficiency_of_an_ideal_solar_cell_0.5_μm_thick_by_direct_absorption_percent": 0.0}, "structure": {"cell": {"a": 6.324}, "sites": [["Mo", "2a", 0, 0, 0], ["F", "12e", 0.2891, 0, 0]], "relaxed_in": "r²SCAN+rVV10", "starting_structure": "a calculated one from the Materials Project"}, "ground_state": {"method": "r²SCAN+rVV10", "program": "dft", "energy_above_hull_meV_per_atom": 46, "magnetic_order": "none"}, "notes_on_the_results": {"notes": ["Every transition is moved up by 1.37 eV, which makes the least direct gap 6.18 eV, as in HSE06. The band gap in HSE06 is 6.08 eV, and without phonons nothing is absorbed between the two.", "The transition across r²SCAN+rVV10's least direct gap, at a point near k = (0.46, 0.17, 0.12), is forbidden or nearly so: its Kane energy 2|p|²/m is under 0.01 eV. The first transition at that point whose mean Kane energy is 1 eV or more lies 0.71 eV higher.", "Up to 13 eV, the mean ε₂, smoothed by 0.1 eV, has peaks of 15 at 6.9 eV, 5.2 at 7.4 eV, 5.9 at 11.3 eV and 3.3 at 12.1 eV.", "The remaining notes are on the crystal's structure and ground state.", "The crystal lies 46 meV per atom above another structure of this formula, a measured one (COD 4343834) in space group Pnma."]}, "run_times": {"this_property": ["HSE06 single point with band energies (7 atoms, 4×4×4 k-mesh, bands at 2 k-points): 7 s on 16 vCPUs (AMD EPYC).", "r²SCAN+rVV10 single point with independent-particle optics (7 atoms, 5×5×5 k-mesh, 59 bands, k·p interpolation between the k-points): 15 s on 4 vCPUs (AMD EPYC).", "r²SCAN+rVV10 single point with independent-particle optics (7 atoms, 5×5×5 k-mesh, 1 k-point for the optics, 21 empty bands): 7 s on 4 vCPUs (AMD EPYC).", "Together these used 3.3 vCPU-minutes."]}}